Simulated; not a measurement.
{"material": "amorphous Hf₀.₇Ca₀.₃O₁.₇ on 4H-SiC", "family": "amorphous insulators on GaN and silicon carbide", "design": {"channel": "4H-SiC", "host": "Hf", "guest": "Ca", "share": 0.3, "nitrogen": 0}, "what": "one cell of amorphous Hf₀.₇Ca₀.₃O₁.₇", "formula": "Ca11Hf26O63", "method": "Quenched from the melt with the learned potential PET-MAD, which also gave the vibrations, and relaxed with its cell in r²SCAN (our DFT code). The gap with vibrations is from one snapshot, so its difference from the gap at rest is noisy. A gap is at Γ. It passes over one filled level for every 20 anions, and up to as many empty ones that are spread over fewer than ten atoms. The optical permittivity is from r²SCAN in VASP.", "check_against_measurements": {"summary": "Barriers for holes were compared with 18 photoemission values from three groups, mostly of simple oxides on GaN. A change of insulator within one group's values was 0.63 eV off, against 1.03 eV for predicting no change, but among the metal oxides alone it was hardly better than predicting no change. Barriers for electrons failed the same check (1.6 eV off, no better than no change), and oxynitrides, the interface's own dipole and the other properties are unchecked.", "properties": {"barrier for holes": {"bar": "missed, with an error in a change of 0.63 eV, where 0.5 was allowed and predicting no change gives 1.03", "least_change_taken_as_resolved": "0.65 eV"}}, "failed": {"barrier for electrons": "an error in a change of 1.63 eV, against a bar of 0.50 and 1.60 for predicting no change"}}, "known_limit": "Against 12 measured cases on GaN and SiC, ten of this method's conduction edges were within about 0.8 eV, as often high as low. MgO's was about 3 eV too low, and that of an oxide of Al and Ti 1.5 eV too high. So a change in the barrier for electrons between insulators was no better than predicting none.", "caveats": ["By our own rule, a cell is partly crystallised if its cations' strongest Bragg peak is over half a perfect crystal's. Glassy ones have 0.15 to 0.4 of it, and some lie between.", "The hybrid's gaps of these glasses can miss those of real films by about 2 eV either way. Silica's is 9.9 eV against a measured 8.9 (Afanas'ev and Stesmans, 2000), and MgO's barriers on GaN are 2.3 eV for holes and 0.1 for electrons, against a measured 1.2 and 2.8 (Supardan and colleagues, 2019)."], "quench_ps": 14.1, "partly_crystallised": false, "density_g_cm3": 7.238, "optical_permittivity_zz": 3.763, "gap_ev": {"r2scan": 4.642, "hse06": 5.666, "dielectric_dependent_pbe0": 6.56, "dielectric_dependent_pbe0_with_vibrations": 6.321}, "cations": {"Ca": {"anions_around": 5.818, "median_bond_angstrom": 2.373}, "Hf": {"anions_around": 6.115, "median_bond_angstrom": 2.093}}, "largest_force_left_ev_angstrom": 0.037, "structure_from_learned_potential": {"lattice_angstrom": [[11.205, 0.0, 0.0], [0.0, 11.205, 0.0], [0.0, 0.0, 11.205]], "sites_fractional": [["O", 0.9831, 0.1657, 0.2102], ["Ca", 0.615, 0.6572, 0.8982], ["Hf", 0.124, 0.359, 0.4061], ["O", 0.3269, 0.0736, 0.1468], ["Ca", 0.4407, 0.6633, 0.3384], ["O", 0.4218, 0.0347, 0.9406], ["O", 0.8577, 0.246, 0.9916], ["Ca", 0.6163, 0.9498, 0.8867], ["O", 0.2472, 0.6572, 0.3081], ["Hf", 0.8598, 0.6771, 0.6713], ["Hf", 0.1264, 0.8553, 0.7238], ["O", 0.1873, 0.5971, 0.6817], ["O", 0.1074, 0.0164, 0.6482], ["O", 0.7246, 0.7522, 0.7593], ["O", 0.3944, 0.5677, 0.0525], ["Hf", 0.1689, 0.6641, 0.4899], ["O", 0.95, 0.3062, 0.4426], ["O", 0.3362, 0.32, 0.121], ["Hf", 0.9908, 0.6881, 0.9711], ["O", 0.4316, 0.3025, 0.9122], ["O", 0.1579, 0.2346, 0.5587], ["Hf", 0.5724, 0.3271, 0.7869], ["O", 0.7868, 0.0317, 0.4378], ["O", 0.6098, 0.4612, 0.9227], ["O", 0.2388, 0.8169, 0.5795], ["O", 0.0208, 0.8389, 0.8772], ["O", 0.0281, 0.0467, 0.3912], ["O", 0.7098, 0.5307, 0.3333], ["O", 0.4902, 0.1626, 0.3477], ["Hf", 0.4326, 0.9998, 0.3838], ["Hf", 0.1794, 0.0667, 0.4889], ["Hf", 0.3817, 0.2918, 0.2951], ["O", 0.4998, 0.8689, 0.7196], ["O", 0.9459, 0.594, 0.8149], ["O", 0.5374, 0.7227, 0.5431], ["O", 0.3058, 0.3927, 0.4173], ["Hf", 0.1479, 0.082, 0.2125], ["O", 0.7566, 0.186, 0.2386], ["Hf", 0.8023, 0.146, 0.8029], ["O", 0.0353, 0.4407, 0.982], ["O", 0.6007, 0.0095, 0.0982], ["O", 0.5709, 0.9769, 0.4967], ["O", 0.8331, 0.1777, 0.6175], ["Hf", 0.1576, 0.7987, 0.2337], ["Ca", 0.817, 0.4446, 0.9356], ["O", 0.98, 0.1365, 0.8157], ["Hf", 0.1166, 0.2124, 0.7339], ["Hf", 0.6447, 0.8521, 0.6104], ["Ca", 0.2002, 0.5243, 0.1256], ["O", 0.347, 0.0433, 0.5348], ["Hf", 0.8636, 0.3544, 0.6004], ["Hf", 0.9886, 0.3126, 0.1017], ["O", 0.4647, 0.8641, 0.2717], ["Hf", 0.7084, 0.1469, 0.0652], ["O", 0.71, 0.0104, 0.698], ["O", 0.7993, 0.0235, 0.9477], ["Hf", 0.1097, 0.4967, 0.8048], ["Hf", 0.4844, 0.4117, 0.0504], ["O", 0.3457, 0.6165, 0.5179], ["O", 0.0795, 0.512, 0.4768], ["O", 0.2195, 0.1949, 0.3406], ["O", 0.1704, 0.6226, 0.9327], ["Hf", 0.6905, 0.3648, 0.272], ["Ca", 0.9957, 0.0203, 0.978], ["O", 0.0718, 0.9353, 0.1482], ["O", 0.619, 0.3034, 0.1075], ["Ca", 0.3308, 0.439, 0.62], ["O", 0.1371, 0.1785, 0.0495], ["Hf", 0.8815, 0.1579, 0.3628], ["Ca", 0.9292, 0.8891, 0.4722], ["O", 0.6412, 0.1757, 0.892], ["Ca", 0.6265, 0.5381, 0.5198], ["Hf", 0.44, 0.9294, 0.0984], ["Hf", 0.6666, 0.1297, 0.5444], ["O", 0.7112, 0.2908, 0.45], ["O", 0.0011, 0.3687, 0.7097], ["O", 0.0947, 0.394, 0.2342], ["O", 0.8463, 0.4064, 0.1746], ["Ca", 0.8749, 0.5946, 0.2318], ["O", 0.8295, 0.6424, 0.0265], ["O", 0.2801, 0.8245, 0.8079], ["Hf", 0.337, 0.7103, 0.9442], ["O", 0.0109, 0.7621, 0.6216], ["O", 0.0563, 0.7667, 0.3798], ["O", 0.4263, 0.6352, 0.8026], ["O", 0.8054, 0.5237, 0.6035], ["Ca", 0.4027, 0.0471, 0.7293], ["O", 0.5447, 0.1908, 0.6637], ["O", 0.5246, 0.438, 0.6607], ["O", 0.7578, 0.332, 0.7615], ["O", 0.5056, 0.4224, 0.2581], ["Hf", 0.3873, 0.7328, 0.6595], ["O", 0.5, 0.7993, 0.9832], ["O", 0.2407, 0.1264, 0.8268], ["Hf", 0.3158, 0.1738, 0.9847], ["O", 0.7845, 0.767, 0.532], ["O", 0.2177, 0.3592, 0.7823], ["O", 0.2877, 0.8093, 0.093], ["O", 0.053, 0.6781, 0.141], ["O", 0.2409, 0.9566, 0.3367]]}, "structure_after_r2scan": {"lattice_angstrom": [[11.569, -0.15, -0.053], [-0.15, 11.14, -0.071], [-0.053, -0.071, 10.843]], "sites_fractional": [["O", 0.9946, 0.1482, 0.1922], ["Ca", 0.5719, 0.6321, 0.8362], ["Hf", 0.1361, 0.338, 0.4152], ["O", 0.3621, 0.0671, 0.1783], ["Ca", 0.432, 0.6599, 0.3433], ["O", 0.423, 0.0293, 0.9433], ["O", 0.8482, 0.249, 0.9892], ["Ca", 0.6351, 0.9252, 0.8825], ["O", 0.2446, 0.6494, 0.3103], ["Hf", 0.8502, 0.6924, 0.682], ["Hf", 0.115, 0.8419, 0.7307], ["O", 0.1199, 0.6449, 0.6805], ["O", 0.1257, 0.0147, 0.6796], ["O", 0.7101, 0.7569, 0.7604], ["O", 0.3838, 0.5593, 0.042], ["Hf", 0.1567, 0.654, 0.4855], ["O", 0.9555, 0.2957, 0.4387], ["O", 0.3452, 0.3153, 0.1266], ["Hf", 0.9929, 0.6951, 0.9837], ["O", 0.4454, 0.3068, 0.9119], ["O", 0.1516, 0.2097, 0.5574], ["Hf", 0.589, 0.331, 0.7921], ["O", 0.7867, 0.0316, 0.4266], ["O", 0.6157, 0.4694, 0.9396], ["O", 0.2162, 0.8304, 0.5633], ["O", 0.0226, 0.8449, 0.8892], ["O", 0.0344, 0.0344, 0.3953], ["O", 0.7174, 0.5373, 0.3272], ["O", 0.5073, 0.1771, 0.3698], ["Hf", 0.4238, 0.0091, 0.3657], ["Hf", 0.1817, 0.029, 0.5056], ["Hf", 0.3914, 0.2912, 0.3077], ["O", 0.4982, 0.8734, 0.7155], ["O", 0.9297, 0.5991, 0.8287], ["O", 0.5204, 0.7246, 0.5329], ["O", 0.3122, 0.3867, 0.4333], ["Hf", 0.158, 0.0689, 0.2131], ["O", 0.7778, 0.1972, 0.2339], ["Hf", 0.8084, 0.1526, 0.8029], ["O", 0.036, 0.4236, 0.9788], ["O", 0.6092, 0.996, 0.0944], ["O", 0.5672, 0.9805, 0.4793], ["O", 0.8221, 0.1819, 0.6132], ["Hf", 0.161, 0.7881, 0.2327], ["Ca", 0.8126, 0.4636, 0.9521], ["O", 0.9828, 0.144, 0.8186], ["Hf", 0.1231, 0.2153, 0.7379], ["Hf", 0.6338, 0.8585, 0.5946], ["Ca", 0.1979, 0.5041, 0.1178], ["O", 0.351, 0.0383, 0.5314], ["Hf", 0.8622, 0.3582, 0.5928], ["Hf", 0.9728, 0.315, 0.1102], ["O", 0.4625, 0.8586, 0.2736], ["Hf", 0.7056, 0.1451, 0.0641], ["O", 0.6982, 0.0137, 0.6878], ["O", 0.8008, 0.0247, 0.945], ["Hf", 0.09, 0.5019, 0.7965], ["Hf", 0.4878, 0.417, 0.0596], ["O", 0.323, 0.6209, 0.5318], ["O", 0.0885, 0.4925, 0.4823], ["O", 0.2344, 0.1846, 0.3403], ["O", 0.1621, 0.6207, 0.9295], ["Hf", 0.6957, 0.3692, 0.2754], ["Ca", 0.9923, 0.0233, 0.9858], ["O", 0.0708, 0.9184, 0.1501], ["O", 0.6138, 0.2952, 0.1166], ["Ca", 0.3587, 0.4553, 0.6413], ["O", 0.1688, 0.137, 0.0437], ["Hf", 0.8986, 0.1446, 0.3563], ["Ca", 0.908, 0.8741, 0.4493], ["O", 0.6443, 0.1748, 0.8873], ["Ca", 0.6483, 0.5611, 0.5149], ["Hf", 0.45, 0.918, 0.0932], ["Hf", 0.6601, 0.1369, 0.5286], ["O", 0.7124, 0.3114, 0.4554], ["O", 0.999, 0.3631, 0.7041], ["O", 0.1007, 0.3724, 0.2364], ["O", 0.8502, 0.4181, 0.1754], ["Ca", 0.8893, 0.6053, 0.2517], ["O", 0.8453, 0.6566, 0.0553], ["O", 0.2759, 0.8257, 0.8044], ["Hf", 0.3259, 0.7052, 0.9409], ["O", 0.9648, 0.8149, 0.6331], ["O", 0.0419, 0.7463, 0.3754], ["O", 0.3878, 0.6301, 0.7756], ["O", 0.8229, 0.5331, 0.5992], ["Ca", 0.4206, 0.0635, 0.729], ["O", 0.5503, 0.2108, 0.6528], ["O", 0.5536, 0.4707, 0.6838], ["O", 0.7652, 0.3411, 0.7661], ["O", 0.5083, 0.431, 0.265], ["Hf", 0.3708, 0.7582, 0.6494], ["O", 0.4915, 0.7845, 0.9701], ["O", 0.2685, 0.1625, 0.8179], ["Hf", 0.3332, 0.1709, 0.9896], ["O", 0.762, 0.7554, 0.5248], ["O", 0.2117, 0.3874, 0.7621], ["O", 0.2869, 0.8082, 0.0914], ["O", 0.066, 0.6562, 0.1449], ["O", 0.238, 0.94, 0.3351]]}, "run_times": ["r²SCAN and HSE06 on the channel's crystal in our DFT code (8 atoms): 8 s on 16 vCPUs (Intel Xeon).", "melt, quench and vibrations of the glass with PET-MAD, 6 runs (100 atoms): 1,491 to 6,026 s each on 4 vCPUs (AMD EPYC).", "r²SCAN relaxation of the glass in our DFT code, 6 runs (100 atoms): 121 to 696 s each on 16 vCPUs (AMD EPYC).", "levels of the glass in our DFT code, once with HSE06 and twice with dielectric-dependent PBE0, 6 runs (100 atoms): 595 to 1,280 s each on 16 vCPUs (AMD EPYC, Intel Xeon).", "melt and quench of the insulator on the channel with PET-MAD, 10 runs (277 atoms): 657 to 1,411 s each on 16 vCPUs (AMD EPYC, Intel Xeon).", "r²SCAN relaxation of the stack in our DFT code, 10 runs (373 atoms): 231 to 548 s each on 16 vCPUs (AMD EPYC, Intel Xeon)."]}